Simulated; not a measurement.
{"formula": "Co3AuSi6", "space_group": "R-3m", "property": "Bader charges", "method": {"name": "r²SCAN, with Bader's analysis of the density", "program": "our DFT code", "known_error": "In our tests on over 100 crystals, our DFT code's and VASP's mean charges of an element differed by 0.01 e in the median, and by about 0.3 e at most, in perchlorates, where our DFT code's match a calculation with all the electrons."}, "notes": ["Sites are numbered by element in the order of the structure's list, and are given only where an element's atoms differ by 0.05 e or more.", "A Bader charge is not an oxidation state: in a salt it's usually smaller, and in an alloy it also counts how the atoms share the space.", "Our own script averages the atoms' charges, and gives any maximum of the density on a bond between two like atoms of a non-metal or metalloid to those atoms.", "Electrons between the atoms, as in an electride, count as an atom's unless the density has a maximum there.", "The values leave out spin–orbit coupling.", "The remaining notes are on the crystal's structure and ground state.", "r²SCAN puts the magnetic metals Cr, Fe and Co too low in energy beside many of their compounds, so one that has been made can seem unstable, most of all where that element is among its competing phases."], "values": {"mean_charges_e": {"Co": -1.01, "Au": -0.51, "Si": 0.59}, "charges_of_unlike_sites_e": {"Co1": -1.14, "Co2": -0.94, "Si1": 0.55, "Si2": 0.61, "Si3": 0.6}, "mean_basin_volumes_Å3": {"Co": 13.0, "Au": 21.8, "Si": 12.3}}, "structure": {"cell": {"a": 3.68, "c": 34.338}, "sites": [["Co", "3a", 0, 0, 0], ["Co", "6c", 0, 0, 0.4257], ["Au", "3b", 0, 0, 0.5], ["Si", "6c", 0, 0, 0.067], ["Si", "6c", 0, 0, 0.2169], ["Si", "6c", 0, 0, 0.3586]], "relaxed_in": "r²SCAN", "starting_structure": "a guess, made by putting other elements into another crystal's structure, and relaxing or resizing it with learned potentials"}, "ground_state": {"method": "r²SCAN", "program": "our DFT code", "energy_above_hull_meV_per_atom": 53, "magnetic_order": "none"}, "run_times": {"this_property": ["Our DFT code, r²SCAN single point with Bader charges (10 atoms, 784 k-points): 36 s on 4 vCPUs (AMD EPYC)."]}}